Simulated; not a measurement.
{"formula": "Cs3Pb2CuF9", "space_group": "C2/m", "property": "refractive index and optical absorption", "method": {"name": "r²SCAN by independent particles, moved to HSE06's gap, without excitons, local fields, phonons or spin–orbit coupling", "program": "dft", "known_error": "We have no test on magnets, and in our tests on 54 other crystals with direct gaps over 1.2 eV, it missed the refractive index measured below the gap by 3% on average."}, "notes": ["The onsets share the error of HSE06's gap. In our tests on 44 magnetic insulators of 3d metals, HSE06 missed the measured gap, mostly an edge of absorption, by 0.7 eV on average, and was usually too wide.", "The remaining notes are on the crystal's structure and ground state.", "r²SCAN can choose the wrong magnetic order, or give one to a crystal that really has none."], "caution": "Some of these results are doubtful; see the notes after them.", "structure": {"cell": {"a": 11.178, "b": 6.535, "c": 7.977, "beta": 91.45}, "sites": [["Cs", "2a", 0, 0, 0], ["Cs", "4i", 0.3341, 0, 0.3382], ["Pb", "4i", 0.3325, 0, 0.8127], ["Cu", "2c", 0, 0, 0.5], ["F", "2b", 0, 0.5, 0], ["F", "4e", 0.25, 0.25, 0], ["F", "4i", 0.1422, 0, 0.6334], ["F", "8j", 0.0728, 0.2314, 0.3433]], "relaxed_in": "r²SCAN", "starting_structure": "a calculated one from the Alexandria database"}, "values": {"refractive_index_at_long_wavelengths": 1.63, "electronic_permittivity": 2.65, "refractive_index_at_589_nm": 1.65, "refractive_index_at_589_nm_by_polarisation": {"along b": 1.64, "at 26° from c": 1.65, "at 27° from a": 1.66}, "birefringence_at_long_wavelengths": 0.013, "birefringence_at_589_nm": 0.017, "abbe_number": 42, "onset_of_direct_absorption_at_1_per_μm_eV": 4.21, "onset_above_band_gap_eV": 0.56, "onset_of_direct_absorption_at_10_per_μm_eV": 4.96, "direct_absorption_at_589_nm_per_μm": 0, "efficiency_of_an_ideal_solar_cell_0.5_μm_thick_by_direct_absorption_percent": 0.2}, "ground_state": {"method": "r²SCAN", "program": "dft", "energy_above_hull_meV_per_atom": 21, "magnetic_order": "antiferromagnetic"}, "notes_on_the_results": {"notes": ["Every transition is moved up by 2.64 eV, which makes the least direct gap 3.67 eV, as in HSE06. The band gap in HSE06 is 3.65 eV, and without phonons nothing is absorbed between the two.", "The transition across r²SCAN's least direct gap is forbidden or nearly so: its Kane energy 2|p|²/m is under 0.01 eV. No transition at that point up to 3.0 eV higher has a mean Kane energy of 1 eV.", "Direct absorption that is under 1 per μm, but can still matter in a thick piece, begins at the least direct gap of 3.67 eV.", "Some polarisation reaches 1 per μm at 3.80 eV, and each has done so by 4.31 eV. But they don't all reach it at once until 4.49 eV.", "Up to 11 eV, the mean ε₂, smoothed by 0.1 eV, has peaks of 0.59 at 5.1 eV, 2.4 at 8.0 eV and 1.7 at 9.4 eV.", "The shift exceeds the gap that it corrects, so the strength of the absorption near the edge is uncertain. Where that absorption is strong, the index is uncertain too, even at long wavelengths. In a magnet one shift for all transitions is crude, and those within an ion's own shell, which colour many such crystals, are missing. If p, d or f levels of Pb form a band edge, spin–orbit coupling mixes them, which can brighten a weak or forbidden transition, though not one that parity forbids, and can shrink the spread between polarisations.", "The remaining notes are on the crystal's structure and ground state.", "The crystal's relaxation began in space group P-3m1 with 15 atoms in the primitive cell, and didn't keep that symmetry.", "Without a U, the gap in r²SCAN of a compound with moments on an open d shell can be several times too narrow."]}, "run_times": {"this_property": ["HSE06 single point with band energies (30 atoms, 18 k-points, bands at 6 k-points, spin-polarised): 56 s on 32 vCPUs (Intel Xeon).", "r²SCAN single point with independent-particle optics (30 atoms, 72 k-points, 36-point k-mesh for the optics, 250 bands, k·p interpolation between the k-points, spin-polarised): 2.4 min on 16 vCPUs (Intel Xeon).", "r²SCAN single point with independent-particle optics (30 atoms, 72 k-points, 1 k-point for the optics, 42 empty bands, spin-polarised): 54 s on 16 vCPUs (Intel Xeon).", "Together these used 82 vCPU-minutes."]}}